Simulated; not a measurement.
{"material": "amorphous Nb₀.₇Si₀.₃O₁.₄₃N₀.₆₁ on InP", "family": "amorphous insulators on silicon, germanium and other cubic channels", "design": {"channel": "InP", "host": "Nb", "guest": "Si", "share": 0.3, "nitrogen": 0.3}, "what": "one periodic stack of amorphous Nb₀.₇Si₀.₃O₁.₄₃N₀.₆₁ and InP(001), with two interfaces", "formula": "In48Nb35N33O80P40Si15", "method": "A stack is periodic, with two abrupt interfaces on InP(001), and has no native oxide, interlayer, hydrogen or fixed charge. Both of the channel's faces end in In. The insulator has just enough extra anions to take the electrons of the faces' cut bonds. The insulator was melted and quenched between the faces by the learned potential PET-MAD, with every mass set to 25 u, under restraints that keep the channel whole, its back bonds free of anions, the anions apart and the film unpolarised. Then r²SCAN relaxed it for up to about eight steps at one k-point, with the channel's inner planes held, and lined up the two sides by the potentials at their atoms. The insulator's edges are medians over 6 cells of the glass alone, which PET-MAD quenched and r²SCAN relaxed. They are from PBE0 with 1/ε∞ of exact exchange, in one snapshot of PET-MAD's zero-point and 300 K vibrations. The channel's edges are HSE06's at r²SCAN's lattice, with the valence edge raised as spin–orbit coupling raises r²SCAN's. The code is our DFT code, but for the channel's lattice and spin–orbit shift and the glass's ε∞, which are VASP's.", "check_against_measurements": {"summary": "This method failed its check, against internal photoemission from one group on 12 channels and photoemission from seven groups on silicon. Between channels, a change in the insulator's conduction edge over the channel's valence edge was 0.68 eV off (root mean square), where 0.5 was allowed and predicting no change gives 0.70. A change of insulator was 0.69 eV off for electrons, against 0.64, and 0.87 for holes, against 0.92. Without silica, both were about twice as far off as predicting no change. Against internal photoemission, the conduction edges of insulators other than silica lay 0.5 eV too low on silicon, on average, and 0.5 eV too high on germanium. Barriers for holes were 0.7 eV too high on average, and Al₂O₃'s and HfO₂'s on silicon 0.9 to 2.3 eV too high. Nine of the alloy channels weren't compared, SiGe among them. The channel's gap, which the barrier for electrons subtracts, is unchecked, as are the density, the permittivity and the bonds.", "properties": {}}, "caveats": ["The potential feels no long-range field, and it sets where the ions near the interface end up, and so the interface's dipole. Melting eight pairs again in r²SCAN moved their mean barriers by up to 0.7 eV, and the standard errors leave that out.", "A stack has a gap if r²SCAN gives it over 0.3 eV at its one k-point. The others are averaged in, and the mean is unsound if they are the majority.", "By our own rule, a cell is partly crystallised if its cations' strongest Bragg peak is over half a perfect crystal's. Glassy ones have 0.15 to 0.4 of it, and some lie between.", "The hybrid's gaps of these glasses can miss those of real films by about 2 eV either way. Silica's is 9.9 eV against a measured 8.9 (Afanas'ev and Stesmans, 2000)."], "this_stack": {"electron_barrier_ev": 1.647, "hole_barrier_ev": 1.153, "r2scan_gap_at_one_k_point_ev": 1.472}, "mean_of_all_stacks": {"electron_barrier_ev": 1.338, "hole_barrier_ev": 1.461, "percent_with_a_gap": 100.0}, "partly_crystallised": false, "strongest_bragg_peak_of_the_cations": 0.218, "mean_atom_of_the_channel_faces": {"bonds_to_insulator_anions": 2.312, "bonds_to_insulator_cations": 0.375, "bonds_along_the_face": 0.0, "share_with_under_four_bonds": 0.0}, "largest_force_left_ev_angstrom": 0.071, "quench_ps": 13.8, "structure_from_learned_potential": {"lattice_angstrom": [[11.81, 0.0, 0.0], [0.0, 11.81, 0.0], [0.0, 0.0, 34.453]], "sites_fractional": [["In", 0.0264, 0.0343, 0.4362], ["In", 0.2717, 0.2681, 0.431], ["In", 0.0163, 0.5066, 0.423], ["In", 0.2426, 0.7489, 0.4183], ["In", 0.5048, 0.0164, 0.4293], ["In", 0.7488, 0.2617, 0.4154], ["In", 0.5331, 0.5306, 0.4468], ["In", 0.7419, 0.7405, 0.4361], ["P", 0.1325, 0.3691, 0.3836], ["P", 0.3799, 0.1335, 0.385], ["P", 0.1201, 0.8929, 0.3876], ["P", 0.3906, 0.6172, 0.3893], ["P", 0.6228, 0.4025, 0.3849], ["P", 0.8894, 0.1275, 0.3856], ["P", 0.6244, 0.8725, 0.3907], ["P", 0.8751, 0.632, 0.3881], ["In", 0.0042, 0.2532, 0.341], ["In", 0.2545, 0.0066, 0.3427], ["In", 0.9995, 0.7542, 0.3438], ["In", 0.2573, 0.5019, 0.3437], ["In", 0.5086, 0.2603, 0.3429], ["In", 0.7514, 0.9988, 0.3451], ["In", 0.5023, 0.7502, 0.3445], ["In", 0.7571, 0.5082, 0.3419], ["P", 0.125, 0.125, 0.2999], ["P", 0.375, 0.375, 0.2999], ["P", 0.125, 0.625, 0.2999], ["P", 0.375, 0.875, 0.2999], ["P", 0.625, 0.125, 0.2999], ["P", 0.875, 0.375, 0.2999], ["P", 0.625, 0.625, 0.2999], ["P", 0.875, 0.875, 0.2999], ["In", 0.0, 0.0, 0.2571], ["In", 0.25, 0.25, 0.2571], ["In", 0.0, 0.5, 0.2571], ["In", 0.25, 0.75, 0.2571], ["In", 0.5, 0.0, 0.2571], ["In", 0.75, 0.25, 0.2571], ["In", 0.5, 0.5, 0.2571], ["In", 0.75, 0.75, 0.2571], ["P", 0.125, 0.375, 0.2142], ["P", 0.375, 0.125, 0.2142], ["P", 0.125, 0.875, 0.2142], ["P", 0.375, 0.625, 0.2142], ["P", 0.625, 0.375, 0.2142], ["P", 0.875, 0.125, 0.2142], ["P", 0.625, 0.875, 0.2142], ["P", 0.875, 0.625, 0.2142], ["In", 0.0, 0.25, 0.1714], ["In", 0.25, 0.0, 0.1714], ["In", 0.0, 0.75, 0.1714], ["In", 0.25, 0.5, 0.1714], ["In", 0.5, 0.25, 0.1714], ["In", 0.75, 0.0, 0.1714], ["In", 0.5, 0.75, 0.1714], ["In", 0.75, 0.5, 0.1714], ["P", 0.125, 0.125, 0.1285], ["P", 0.375, 0.375, 0.1285], ["P", 0.125, 0.625, 0.1285], ["P", 0.375, 0.875, 0.1285], ["P", 0.625, 0.125, 0.1285], ["P", 0.875, 0.375, 0.1285], ["P", 0.625, 0.625, 0.1285], ["P", 0.875, 0.875, 0.1285], ["In", 0.0051, 0.9998, 0.0851], ["In", 0.2441, 0.2513, 0.0827], ["In", 0.0044, 0.4979, 0.0859], ["In", 0.254, 0.7472, 0.0829], ["In", 0.5007, 0.9978, 0.0851], ["In", 0.7541, 0.2426, 0.0881], ["In", 0.4906, 0.5058, 0.087], ["In", 0.7484, 0.7535, 0.0878], ["P", 0.1095, 0.3719, 0.0374], ["P", 0.379, 0.1267, 0.0403], ["P", 0.1232, 0.8747, 0.0394], ["P", 0.3897, 0.6286, 0.0379], ["P", 0.6077, 0.357, 0.0508], ["P", 0.8757, 0.1241, 0.0429], ["P", 0.6191, 0.8603, 0.0435], ["P", 0.8833, 0.6371, 0.0465], ["In", 0.9431, 0.2759, 0.9946], ["In", 0.278, 0.976, 0.0018], ["In", 0.9863, 0.7597, 0.9945], ["In", 0.2431, 0.5124, 0.0023], ["In", 0.5254, 0.2307, 0.9978], ["In", 0.7477, 0.9893, 0.0065], ["In", 0.5377, 0.7323, 0.9871], ["In", 0.7384, 0.4997, 0.0265], ["N", 0.3332, 0.1537, 0.6407], ["Nb", 0.096, 0.2281, 0.5836], ["O", 0.7329, 0.8287, 0.8137], ["N", 0.6335, 0.7957, 0.9388], ["Nb", 0.6557, 0.1914, 0.8275], ["O", 0.9115, 0.4764, 0.9133], ["Nb", 0.2514, 0.5634, 0.4824], ["N", 0.8247, 0.6569, 0.9359], ["N", 0.9861, 0.298, 0.5545], ["O", 0.8336, 0.8371, 0.4728], ["O", 0.2849, 0.7527, 0.5568], ["O", 0.6872, 0.9689, 0.6841], ["Si", 0.5499, 0.2026, 0.738], ["Si", 0.3299, 0.7073, 0.6861], ["O", 0.4245, 0.4794, 0.9001], ["O", 0.1775, 0.1482, 0.7048], ["N", 0.78, 0.997, 0.7587], ["O", 0.1432, 0.8213, 0.6247], ["Nb", 0.9496, 0.6398, 0.8983], ["Si", 0.2669, 0.5396, 0.8103], ["N", 0.5836, 0.7723, 0.6215], ["Nb", 0.275, 0.1117, 0.5025], ["Nb", 0.8978, 0.0762, 0.7886], ["Nb", 0.708, 0.5931, 0.5279], ["Nb", 0.5549, 0.0016, 0.5401], ["Nb", 0.1445, 0.9222, 0.5693], ["Si", 0.1686, 0.6723, 0.9386], ["Nb", 0.6382, 0.9197, 0.6321], ["O", 0.3697, 0.8516, 0.8676], ["O", 0.5508, 0.4322, 0.6866], ["O", 0.3164, 0.8357, 0.7906], ["O", 0.7871, 0.2356, 0.4805], ["Nb", 0.528, 0.3604, 0.8941], ["O", 0.3855, 0.7885, 0.7186], ["O", 0.6037, 0.039, 0.8399], ["O", 0.4472, 0.3088, 0.6143], ["Nb", 0.3189, 0.0798, 0.6917], ["Si", 0.6832, 0.1437, 0.4846], ["N", 0.5162, 0.2561, 0.9369], ["O", 0.2707, 0.9392, 0.6723], ["Nb", 0.9938, 0.3857, 0.8693], ["O", 0.9258, 0.0362, 0.4831], ["O", 0.3747, 0.583, 0.7], ["O", 0.4353, 0.1038, 0.5598], ["O", 0.789, 0.8923, 0.6173], ["O", 0.2142, 0.3308, 0.6066], ["N", 0.911, 0.4676, 0.7554], ["O", 0.9122, 0.1792, 0.944], ["Si", 0.457, 0.5058, 0.5451], ["O", 0.1232, 0.5777, 0.618], ["Nb", 0.3481, 0.9002, 0.9224], ["N", 0.8708, 0.7616, 0.8715], ["Nb", 0.2269, 0.6086, 0.5748], ["O", 0.5783, 0.1309, 0.7781], ["Nb", 0.9872, 0.5678, 0.7913], ["O", 0.479, 0.0057, 0.9145], ["O", 0.2398, 0.4514, 0.8465], ["O", 0.2894, 0.9436, 0.5962], ["O", 0.9106, 0.086, 0.6855], ["O", 0.2009, 0.1031, 0.8565], ["O", 0.123, 0.5767, 0.9053], ["N", 0.036, 0.2117, 0.6368], ["O", 0.7169, 0.3146, 0.7946], ["O", 0.261, 0.384, 0.9582], ["O", 0.9935, 0.0376, 0.8835], ["O", 0.6545, 0.2191, 0.8819], ["Nb", 0.8792, 0.8071, 0.58], ["O", 0.3266, 0.2943, 0.8878], ["N", 0.6839, 0.2196, 0.7179], ["O", 0.3229, 0.3597, 0.6779], ["Nb", 0.6419, 0.9509, 0.7938], ["O", 0.19, 0.7064, 0.6896], ["Nb", 0.0655, 0.6775, 0.6536], ["O", 0.852, 0.8759, 0.9724], ["O", 0.8578, 0.9287, 0.5447], ["N", 0.6589, 0.4505, 0.9027], ["O", 0.2342, 0.7866, 0.9244], ["O", 0.0374, 0.8059, 0.5604], ["Nb", 0.3465, 0.8461, 0.5114], ["N", 0.5652, 0.5959, 0.5579], ["N", 0.7887, 0.4497, 0.5296], ["O", 0.0719, 0.0556, 0.5791], ["N", 0.218, 0.9492, 0.5189], ["N", 0.8022, 0.6956, 0.5543], ["Nb", 0.5951, 0.1044, 0.9245], ["O", 0.5533, 0.3684, 0.4672], ["O", 0.1705, 0.1259, 0.4593], ["Si", 0.83, 0.9489, 0.4992], ["O", 0.8162, 0.3971, 0.9808], ["Nb", 0.7763, 0.8161, 0.9253], ["O", 0.4136, 0.5483, 0.5012], ["O", 0.2112, 0.1896, 0.5418], ["O", 0.9202, 0.714, 0.7936], ["N", 0.4913, 0.8455, 0.5466], ["N", 0.6641, 0.6242, 0.4736], ["N", 0.6228, 0.0234, 0.587], ["N", 0.4873, 0.3246, 0.7525], ["Nb", 0.4759, 0.7208, 0.5878], ["O", 0.5159, 0.325, 0.8335], ["O", 0.3406, 0.9986, 0.7412], ["O", 0.9638, 0.4113, 0.4701], ["O", 0.1299, 0.6459, 0.9849], ["O", 0.9414, 0.7399, 0.6304], ["O", 0.7518, 0.0246, 0.9091], ["N", 0.3569, 0.7444, 0.638], ["O", 0.0684, 0.304, 0.8287], ["O", 0.4221, 0.9842, 0.4855], ["Si", 0.4259, 0.3544, 0.7958], ["Nb", 0.6759, 0.3575, 0.6576], ["Nb", 0.0934, 0.9939, 0.8415], ["O", 0.3209, 0.2645, 0.8065], ["O", 0.1367, 0.6211, 0.4451], ["Si", 0.9389, 0.4589, 0.7048], ["O", 0.8776, 0.283, 0.8764], ["O", 0.4728, 0.3705, 0.539], ["O", 0.7019, 0.4425, 0.6186], ["Nb", 0.8689, 0.1284, 0.8958], ["O", 0.6486, 0.569, 0.9784], ["O", 0.0338, 0.7418, 0.9329], ["Si", 0.492, 0.2946, 0.4999], ["O", 0.9386, 0.9215, 0.8186], ["O", 0.0668, 0.0686, 0.7954], ["Si", 0.3221, 0.2971, 0.6335], ["N", 0.1748, 0.5424, 0.5292], ["O", 0.4947, 0.0088, 0.6454], ["O", 0.4644, 0.149, 0.7071], ["N", 0.3681, 0.4805, 0.7813], ["N", 0.3782, 0.2217, 0.4825], ["Nb", 0.8879, 0.3461, 0.5116], ["N", 0.9639, 0.5345, 0.8437], ["O", 0.2912, 0.6589, 0.8337], ["O", 0.2639, 0.4268, 0.4583], ["O", 0.9813, 0.5791, 0.6878], ["O", 0.2901, 0.5935, 0.9435], ["Si", 0.2742, 0.862, 0.6336], ["N", 0.6345, 0.0952, 0.9767], ["Nb", 0.8028, 0.3232, 0.7484], ["N", 0.8139, 0.392, 0.6921], ["Nb", 0.4163, 0.4358, 0.7137], ["Nb", 0.771, 0.0765, 0.7096], ["O", 0.1636, 0.8518, 0.843], ["O", 0.4022, 0.855, 0.9729], ["O", 0.1466, 0.5632, 0.7859], ["Nb", 0.2237, 0.2666, 0.849], ["N", 0.8133, 0.1278, 0.8306], ["N", 0.6954, 0.0114, 0.5019], ["Si", 0.864, 0.8047, 0.8246], ["Si", 0.3911, 0.878, 0.7539], ["Nb", 0.2638, 0.456, 0.9115], ["N", 0.3699, 0.5479, 0.5823], ["O", 0.6317, 0.2126, 0.6361], ["O", 0.2556, 0.0111, 0.9416], ["Nb", 0.0329, 0.2047, 0.6879], ["N", 0.5272, 0.8881, 0.7693], ["N", 0.3148, 0.7378, 0.4745], ["O", 0.1214, 0.3475, 0.899], ["O", 0.0396, 0.3648, 0.6996], ["N", 0.9045, 0.2025, 0.7504], ["Si", 0.292, 0.7958, 0.8341], ["Nb", 0.7556, 0.5027, 0.9405], ["O", 0.5844, 0.1937, 0.5134], ["O", 0.6351, 0.1383, 0.44], ["Nb", 0.4911, 0.1423, 0.6132]]}, "structure_after_r2scan": {"lattice_angstrom": [[11.81, 0.0, 0.0], [0.0, 11.81, 0.0], [0.0, 0.0, 34.453]], "sites_fractional": [["In", 0.0179, 0.0304, 0.4354], ["In", 0.2681, 0.2704, 0.4313], ["In", 0.0143, 0.5069, 0.4242], ["In", 0.2389, 0.7475, 0.4181], ["In", 0.5003, 0.017, 0.4284], ["In", 0.745, 0.2625, 0.4155], ["In", 0.5266, 0.5303, 0.4465], ["In", 0.7412, 0.7423, 0.4366], ["P", 0.129, 0.3701, 0.3837], ["P", 0.3767, 0.1363, 0.3845], ["P", 0.1179, 0.8926, 0.3871], ["P", 0.3872, 0.6167, 0.3887], ["P", 0.6204, 0.4032, 0.3847], ["P", 0.8843, 0.1277, 0.3851], ["P", 0.6211, 0.8722, 0.3905], ["P", 0.8737, 0.6321, 0.3884], ["In", 0.0028, 0.2521, 0.3412], ["In", 0.2538, 0.0065, 0.343], ["In", 0.9988, 0.7529, 0.3442], ["In", 0.2551, 0.5004, 0.3438], ["In", 0.5082, 0.2595, 0.3431], ["In", 0.7486, 0.9972, 0.3454], ["In", 0.501, 0.7491, 0.3445], ["In", 0.7571, 0.5077, 0.3422], ["P", 0.125, 0.125, 0.2999], ["P", 0.375, 0.375, 0.2999], ["P", 0.125, 0.625, 0.2999], ["P", 0.375, 0.875, 0.2999], ["P", 0.625, 0.125, 0.2999], ["P", 0.875, 0.375, 0.2999], ["P", 0.625, 0.625, 0.2999], ["P", 0.875, 0.875, 0.2999], ["In", 0.0, 0.0, 0.2571], ["In", 0.25, 0.25, 0.2571], ["In", 0.0, 0.5, 0.2571], ["In", 0.25, 0.75, 0.2571], ["In", 0.5, 0.0, 0.2571], ["In", 0.75, 0.25, 0.2571], ["In", 0.5, 0.5, 0.2571], ["In", 0.75, 0.75, 0.2571], ["P", 0.125, 0.375, 0.2142], ["P", 0.375, 0.125, 0.2142], ["P", 0.125, 0.875, 0.2142], ["P", 0.375, 0.625, 0.2142], ["P", 0.625, 0.375, 0.2142], ["P", 0.875, 0.125, 0.2142], ["P", 0.625, 0.875, 0.2142], ["P", 0.875, 0.625, 0.2142], ["In", 0.0, 0.25, 0.1714], ["In", 0.25, 0.0, 0.1714], ["In", 0.0, 0.75, 0.1714], ["In", 0.25, 0.5, 0.1714], ["In", 0.5, 0.25, 0.1714], ["In", 0.75, 0.0, 0.1714], ["In", 0.5, 0.75, 0.1714], ["In", 0.75, 0.5, 0.1714], ["P", 0.125, 0.125, 0.1285], ["P", 0.375, 0.375, 0.1285], ["P", 0.125, 0.625, 0.1285], ["P", 0.375, 0.875, 0.1285], ["P", 0.625, 0.125, 0.1285], ["P", 0.875, 0.375, 0.1285], ["P", 0.625, 0.625, 0.1285], ["P", 0.875, 0.875, 0.1285], ["In", 0.0053, 0.9991, 0.085], ["In", 0.2428, 0.2516, 0.0826], ["In", 0.0048, 0.4968, 0.0854], ["In", 0.2533, 0.7466, 0.0824], ["In", 0.5001, 0.9982, 0.0849], ["In", 0.7541, 0.2423, 0.0877], ["In", 0.4905, 0.5055, 0.0867], ["In", 0.7479, 0.7536, 0.0877], ["P", 0.1064, 0.368, 0.0364], ["P", 0.3764, 0.1252, 0.04], ["P", 0.1195, 0.8717, 0.0387], ["P", 0.3881, 0.6265, 0.0371], ["P", 0.6057, 0.3546, 0.0501], ["P", 0.8754, 0.1223, 0.0424], ["P", 0.6166, 0.859, 0.0434], ["P", 0.8817, 0.636, 0.0464], ["In", 0.9392, 0.2715, 0.993], ["In", 0.2746, 0.9739, 0.0015], ["In", 0.9814, 0.7564, 0.9936], ["In", 0.2401, 0.5089, 0.0015], ["In", 0.5216, 0.2286, 0.9969], ["In", 0.7456, 0.9879, 0.0061], ["In", 0.5337, 0.732, 0.9872], ["In", 0.7369, 0.4984, 0.0262], ["N", 0.3331, 0.1432, 0.6423], ["Nb", 0.0945, 0.2217, 0.5823], ["O", 0.7265, 0.8264, 0.8139], ["N", 0.6264, 0.7924, 0.9385], ["Nb", 0.6477, 0.1867, 0.8274], ["O", 0.903, 0.4716, 0.9125], ["Nb", 0.2463, 0.566, 0.4834], ["N", 0.818, 0.6539, 0.9354], ["N", 0.9844, 0.2927, 0.5537], ["O", 0.8412, 0.8531, 0.4658], ["O", 0.285, 0.7561, 0.5566], ["O", 0.6893, 0.9615, 0.6814], ["Si", 0.5432, 0.1971, 0.7378], ["Si", 0.3237, 0.702, 0.6854], ["O", 0.4159, 0.4748, 0.8983], ["O", 0.1702, 0.1476, 0.7063], ["N", 0.7771, 0.9934, 0.7571], ["O", 0.1378, 0.8141, 0.6239], ["Nb", 0.9427, 0.6341, 0.8977], ["Si", 0.2574, 0.5339, 0.8105], ["N", 0.5813, 0.7616, 0.622], ["Nb", 0.2665, 0.1061, 0.4992], ["Nb", 0.8922, 0.0734, 0.7876], ["Nb", 0.7038, 0.5866, 0.5262], ["Nb", 0.5589, 0.0007, 0.5416], ["Nb", 0.1437, 0.9169, 0.5683], ["Si", 0.1619, 0.6679, 0.9386], ["Nb", 0.6396, 0.9101, 0.6305], ["O", 0.3633, 0.8442, 0.8685], ["O", 0.5417, 0.4254, 0.6874], ["O", 0.3272, 0.8235, 0.7914], ["O", 0.7809, 0.235, 0.4793], ["Nb", 0.5196, 0.3566, 0.8933], ["O", 0.3816, 0.7809, 0.7182], ["O", 0.5923, 0.0362, 0.8391], ["O", 0.4465, 0.2998, 0.6162], ["Nb", 0.3082, 0.0753, 0.6936], ["Si", 0.6777, 0.1426, 0.4836], ["N", 0.5069, 0.2506, 0.9359], ["O", 0.2601, 0.9359, 0.6727], ["Nb", 0.9858, 0.3781, 0.8691], ["O", 0.9262, 0.0472, 0.484], ["O", 0.3644, 0.5757, 0.6984], ["O", 0.4399, 0.0993, 0.562], ["O", 0.7871, 0.8751, 0.6135], ["O", 0.2165, 0.3188, 0.6054], ["N", 0.9031, 0.4601, 0.7551], ["O", 0.9049, 0.1709, 0.9432], ["Si", 0.4525, 0.5041, 0.5447], ["O", 0.1256, 0.5702, 0.62], ["Nb", 0.3425, 0.8962, 0.9227], ["N", 0.8666, 0.7557, 0.8707], ["Nb", 0.223, 0.6135, 0.5757], ["O", 0.575, 0.1259, 0.7778], ["Nb", 0.979, 0.5629, 0.791], ["O", 0.4761, 0.9973, 0.9156], ["O", 0.2279, 0.4445, 0.846], ["O", 0.2832, 0.9416, 0.597], ["O", 0.9045, 0.0852, 0.6835], ["O", 0.1913, 0.0955, 0.8559], ["O", 0.1162, 0.5733, 0.9048], ["N", 0.0387, 0.2049, 0.6362], ["O", 0.7069, 0.3112, 0.7944], ["O", 0.2559, 0.3794, 0.9573], ["O", 0.9848, 0.0281, 0.8825], ["O", 0.6484, 0.2128, 0.8821], ["Nb", 0.8815, 0.7977, 0.5761], ["O", 0.3182, 0.2894, 0.8875], ["N", 0.6771, 0.2156, 0.7177], ["O", 0.3169, 0.3502, 0.6782], ["Nb", 0.6393, 0.9498, 0.7926], ["O", 0.1841, 0.7037, 0.6893], ["Nb", 0.0602, 0.6708, 0.6533], ["O", 0.8451, 0.8717, 0.9718], ["O", 0.86, 0.9214, 0.5417], ["N", 0.6511, 0.4448, 0.9029], ["O", 0.2265, 0.7837, 0.9258], ["O", 0.0413, 0.7967, 0.5581], ["Nb", 0.3481, 0.845, 0.5104], ["N", 0.5617, 0.5943, 0.5563], ["N", 0.781, 0.4419, 0.5281], ["O", 0.068, 0.0482, 0.5778], ["N", 0.2187, 0.9471, 0.518], ["N", 0.8042, 0.6899, 0.548], ["Nb", 0.5887, 0.1011, 0.9246], ["O", 0.5447, 0.3669, 0.4664], ["O", 0.1672, 0.1212, 0.4554], ["Si", 0.8314, 0.9543, 0.4973], ["O", 0.813, 0.3943, 0.9807], ["Nb", 0.7688, 0.8126, 0.9249], ["O", 0.4086, 0.5462, 0.5008], ["O", 0.2033, 0.1838, 0.5385], ["O", 0.9108, 0.708, 0.7926], ["N", 0.4905, 0.8455, 0.5461], ["N", 0.6605, 0.6233, 0.4722], ["N", 0.6332, 0.0227, 0.5868], ["N", 0.4774, 0.3166, 0.7529], ["Nb", 0.4739, 0.7198, 0.5871], ["O", 0.507, 0.3203, 0.8336], ["O", 0.3336, 0.989, 0.7417], ["O", 0.96, 0.4065, 0.4697], ["O", 0.124, 0.6404, 0.9848], ["O", 0.9396, 0.7238, 0.6253], ["O", 0.7436, 0.0157, 0.9083], ["N", 0.3508, 0.7416, 0.6378], ["O", 0.0597, 0.2948, 0.8289], ["O", 0.4178, 0.9812, 0.4831], ["Si", 0.4172, 0.349, 0.7958], ["Nb", 0.6678, 0.3518, 0.6586], ["Nb", 0.0856, 0.9853, 0.8401], ["O", 0.3122, 0.2586, 0.8068], ["O", 0.1313, 0.6243, 0.4457], ["Si", 0.9293, 0.4563, 0.7045], ["O", 0.8699, 0.2749, 0.8759], ["O", 0.4682, 0.3686, 0.5387], ["O", 0.6934, 0.4346, 0.6191], ["Nb", 0.8615, 0.1193, 0.8952], ["O", 0.6452, 0.5655, 0.9784], ["O", 0.0258, 0.7365, 0.933], ["Si", 0.4856, 0.2921, 0.4995], ["O", 0.9331, 0.915, 0.8174], ["O", 0.0605, 0.0613, 0.794], ["Si", 0.32, 0.2859, 0.6343], ["N", 0.1699, 0.5469, 0.5304], ["O", 0.4957, 0.9948, 0.6432], ["O", 0.4607, 0.1368, 0.7076], ["N", 0.3586, 0.4743, 0.7817], ["N", 0.3728, 0.2188, 0.4818], ["Nb", 0.8848, 0.3408, 0.511], ["N", 0.9569, 0.5269, 0.8431], ["O", 0.2836, 0.6515, 0.8346], ["O", 0.255, 0.4303, 0.4583], ["O", 0.9716, 0.5777, 0.6884], ["O", 0.2833, 0.5881, 0.9431], ["Si", 0.2674, 0.8586, 0.6341], ["N", 0.6326, 0.0936, 0.9764], ["Nb", 0.7943, 0.3184, 0.7485], ["N", 0.8041, 0.3896, 0.6925], ["Nb", 0.4073, 0.4301, 0.714], ["Nb", 0.7663, 0.0738, 0.7079], ["O", 0.1606, 0.8457, 0.8398], ["O", 0.3958, 0.8524, 0.9738], ["O", 0.1387, 0.5602, 0.7857], ["Nb", 0.2149, 0.2588, 0.849], ["N", 0.8042, 0.1183, 0.83], ["N", 0.6951, 0.0113, 0.5008], ["Si", 0.8573, 0.7997, 0.8239], ["Si", 0.3916, 0.8707, 0.7532], ["Nb", 0.2556, 0.451, 0.9105], ["N", 0.3657, 0.5501, 0.5812], ["O", 0.6328, 0.2031, 0.6376], ["O", 0.2516, 0.0093, 0.9413], ["Nb", 0.0268, 0.2033, 0.6871], ["N", 0.5302, 0.8866, 0.7655], ["N", 0.3155, 0.7361, 0.4734], ["O", 0.1129, 0.3417, 0.8992], ["O", 0.0298, 0.3635, 0.6975], ["N", 0.8971, 0.1974, 0.7493], ["Si", 0.2895, 0.7884, 0.834], ["Nb", 0.7496, 0.4983, 0.9403], ["O", 0.5788, 0.1908, 0.5124], ["O", 0.6299, 0.1378, 0.4388], ["Nb", 0.4937, 0.1345, 0.615]]}, "definitions": "The barrier for holes is the channel's valence edge less the insulator's, and that for electrons is the insulator's conduction edge less the channel's. By our own rule, the glass's valence edge passes over one filled level for every 20 anions, which in oxides usually puts it 0.2 to 0.7 eV under the highest, and with nitrogen can put it further. Its conduction edge passes over up to as many empty levels that are spread over fewer than ten atoms.", "run_times": ["r²SCAN and HSE06 on the channel's crystal in our DFT code (8 atoms): 28 s on 16 vCPUs (AMD EPYC).", "melt, quench and vibrations of the glass with PET-MAD, 6 runs (104 atoms): 1,892 to 3,090 s each on 4 vCPUs (AMD EPYC).", "r²SCAN relaxation of the glass in our DFT code, 6 runs (104 atoms): 329 to 1,751 s each on 16 vCPUs (AMD EPYC, Intel Xeon).", "levels of the glass in our DFT code, once with HSE06 and twice with dielectric-dependent PBE0, 6 runs (104 atoms): 271 to 624 s each on 16 vCPUs (Intel Xeon).", "melt and quench of the insulator on the channel with PET-MAD, 10 runs (251 atoms): 1,198 to 1,576 s each on 16 vCPUs (AMD EPYC).", "r²SCAN relaxation of the stack in our DFT code, 10 runs (251 atoms): 214 to 502 s each on 16 vCPUs (AMD EPYC, Intel Xeon)."]}